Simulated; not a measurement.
{"formula": "BeO", "space_group": "I4/m", "property": "relaxed structure and formation energy", "method": {"name": "r²SCAN", "program": "dft", "known_error": "On oxides and halides in our tests, it missed measured formation enthalpies by 0.07 eV per atom and volumes by 1% on average. Its competing phases and elements may have used any of our builds. Put on one zero, their energies agreed within 0.13 meV per atom in nine of ten, but about one magnetic run in fifty ended in another state."}, "notes": ["A learned potential took the relaxation's first steps, and DFT finished it. No distortion of lower symmetry was looked for, except any that an order of spins or orbitals brings, so the crystal may be unstable against one.", "The hull is built from a list of measured and predicted phases of these elements, in the same method. Most of those were relaxed by a learned potential and then loosely by DFT, which in a few left the potential's cell as it was.", "The formation energy is relative to hcp Be and O₂ molecules.", "The gap in r²SCAN is typically 20 to 30% too narrow, by our tests."], "values": {"formation_energy_eV_per_atom": -2.874, "energy_above_hull_meV_per_atom": 104, "cohesive_energy_eV_per_atom": 6.19, "band_gap_eV": 7.23, "gap_is_direct": true, "least_direct_gap_eV": 7.23, "density_g_per_cm3": 2.61, "volume_Å3_per_atom": 7.95, "magnetic_order": "none", "dimensions_of_bonding": 3, "is_polar": false, "nearest_neighbours_Å": {"Be–O": 1.58}, "neighbours": {"Be": "4 O (1 at 1.58, 2 at 1.65 and 1 at 1.67 Å) [BeO₄ tetrahedron, angles 96 to 125°]", "O": "4 Be (1 at 1.58, 2 at 1.65 and 1 at 1.67 Å)"}, "shortest_distances_of_other_pairs_Å": {"Be–Be": 2.23}, "lowest_mixture_of_other_formulas": [{"formula": "O2", "space_group": "C2/m", "share_of_atoms": 0.5, "formation_energy_eV_per_atom": -0.028, "structure_is_from": "the Materials Project"}, {"formula": "Be", "share_of_atoms": 0.5}], "energy_above_that_mixture_meV_per_atom": -2860}, "measured": ["Measured on BeO (wurtzite, P63mc): band gap 10.6 eV.", "Measured on BeO (P63mc): band gap 10.6 eV.", "Measured on BeO (wurtzite, P63mc): band gap 10.59 eV.", "Measured on BeO (P63mc): band gap 10.4 eV.", "Measured on BeO (P63mc): cohesive energy 280.55 kcal/mol (single crystal, atomization enthalpy at 298.15 K).", "Measured on BeO (P63mc): cohesive energy 1172 kJ/mol, or 6.073 eV per atom (heats of formation).", "Measured on BeO (P63mc): cohesive energy 6.14 eV per atom (four-coordinate structure).", "Measured on BeO (alpha, hexagonal, P63mc): density 3 g/cm³.", "Measured on BeO (P63mc): density 3000 kg/m³, or 3 g/cm³ (300 K).", "Measured on BeO (P63mc): density 3.01 g/cm³ (theoretical density).", "Measured on BeO (bromellite, P63mc): formation enthalpy -145.7 kcal/mol.", "Measured on BeO (wurtzite, P63mc): formation enthalpy -609.6 kJ/mol, or -3.159 eV/atom (298 K).", "Measured on BeO (hexagonal, P63mc): formation enthalpy -610.9 kJ/mol, or -3.166 eV/atom (293 K).", "Measured on BeO (P63mc): volume 6.90 Å³/atom (diffraction)."], "structure": {"cell": {"a": 6.786, "c": 2.763}, "sites": [["Be", "8h", 0.1292, 0.2959, 0], ["O", "8h", 0.1035, 0.718, 0]], "relaxed_in": "r²SCAN", "before_relaxation": {"source": "a calculated one from the Alexandria database", "space_group": "I4/m", "cell": {"a": 6.838, "c": 2.782}, "sites": [["Be", "8h", 0.1289, 0.2956, 0], ["O", "8h", 0.1036, 0.7181, 0]]}}, "notes_on_the_results": {"notes": ["Through its 4 O, Be shares edges with 2 Be, and corners with 8 Be (Be–O–Be 113 to 145°).", "The crystal lies 104 meV per atom above another structure of this formula, a measured one (COD 9008861) in space group P6_3mc. That structure has a formation energy of −2.978 eV per atom and 6.8 Å³ per atom, and is listed with 4 atoms in its primitive cell. On its own mesh of k-points, that structure's gap is 8.6 eV in r²SCAN.", "No moments survive from a start with parallel spins.", "The band gap is direct, at Γ."]}, "run_times": {"relaxation_and_ground_state": ["The learned potential PET-MAD, first guess at the structure, which DFT may not use (8 atoms): 10 s on 4 vCPUs (AMD EPYC).", "r²SCAN single point, 2 runs (8 atoms): 6 s (160 k-points, spin-polarised) and 6 s (648 k-points) on 4 vCPUs (AMD EPYC).", "r²SCAN relaxation (8 atoms, 160 k-points, 5 steps): 8 s on 4 vCPUs (AMD EPYC).", "r²SCAN single point with band energies, 2 runs (8 atoms, 160 k-points): 5 s (bands at 3 k-points) and 7 s (bands at 166 k-points) on 4 vCPUs (AMD EPYC).", "Together these used 2.8 vCPU-minutes."]}}